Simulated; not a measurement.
{"molecule": "MgCpBr", "what": "The cross section and rate for the ionisation of bromo(cyclopentadienyl)magnesium by electrons, with its polarisability, in the gas", "formula": "C5H5BrMg", "ligands": {"Cp": "cyclopentadienyl"}, "about": "Each species is calculated as one molecule in vacuum, in its lowest form found. Molecules are chosen to fill series, and some have never been made.", "series": ["The ions of MCpBr, in the gas", "The ions of MgBrX, in the gas", "The ions of MgCpX, in the gas", "The ions of MgCp₂₋ₙBrₙ, in the gas"], "method": {"structure": "The lowest form found of the neutral, a singlet, from starts that the learned potential OrbMol-v2 proposed. It was relaxed in ωB97X-D3(BJ), in PySCF.", "cross_section": "The binary-encounter-Bethe (BEB) model of Kim and Rudd (Phys. Rev. A 50, 3954), a formula with no fitted constant, on the binding and kinetic energies of Hartree–Fock orbitals from PySCF 2.15.1. Those are in def2-TZVP. The level with the largest share (99%) of the orbital that ωB97X-D3(BJ)'s ion lacks is moved to ωB97M-V's vertical ionisation energy, as is any that lies above that, and the others keep Hartree–Fock's energies, which are often too deep. The rates depend strongly on those levels, so they're rougher than the peak. It's the total over all the ions that a collision gives, but leaves out excitation followed by autoionisation. Orbitals of like energies are listed together. Atoms beyond Ne have that basis uncontracted, and SBKJC core potentials, after Huo and Kim (Chem. Phys. Lett. 319, 576). Ionisation from those cores is left out.", "on_G₀W₀'s_levels": "The same sum, on ωB97X-D3(BJ)'s orbitals in that basis, with their binding energies from PySCF's G₀W₀ (density-fitted, by analytic continuation), and with no level moved. Each estimates a band of the photoelectron spectrum, without spin–orbit coupling, though beyond about 20 eV a real band often breaks up into satellites. Levels that DFT puts deeper than 40 eV only keep DFT's energies, and are marked so. A level's make-up is Löwdin's, in the free atoms' orbitals.", "dipole_and_polarisability": "ωB97M-V without its VV10 term, in PySCF, with all electrons in x2c-TZVPPall and diffuse functions. The polarisability is the electronic part alone, from the dipole in small static fields."}, "checks_against_measurements": ["On 13 measured peak cross sections of main-group molecules (etchants, CO2 and halides of Si, Ga, Ge and Sn), BEB on Hartree–Fock's levels is off by a mean of 1.54 Å² (20.6%), and it misses the limits that were set beforehand (20% in values, 50% in their differences, and 85% of those with the right sign). Its mean signed error is -9.8%, and its largest is 3.71 Å². Its differences between related molecules are 38% off, and 10 of the 11 that are clearly not zero have the right sign. On those 13, BEB on G₀W₀'s levels is off by 22.7%, and misses the limits too. On 7 more (alcohols, oxides of nitrogen and C2H2), which are too few to judge, the two are off by 12.5% and 20.6%, or 16.1% and 19.5% with a rough value for SiMe4.", "The rates, and the cross sections away from the peak, aren't checked.", "On 240 measured photoelectron bands up to 20 eV, of 50 small closed-shell molecules with no metal (matched in order), G₀W₀ is off by a mean of 0.24 eV (1.6%) and at most 1.0 eV, which passes the limit of 3% that was set beforehand. On 58 measured first bands of closed shells, many with heavy atoms, G₀W₀ is off by a mean of 0.15 eV (1.3%) and at most 0.5 eV, which passes the limit of 3% that was set beforehand. Radicals' aren't checked.", "On 16 measured polarisabilities (of hydrides, halides, three metallocenes and OsO4), ωB97M-V is off by a mean of 0.31 Å³ (3.6%), which passes the limit of 6% that was set beforehand, as do its trends. It had no case like this one, so this counts as unchecked."], "vertical_ionisation_energy_eV": {"ωB97M-V": 9.21, "PBE0-D3(BJ)": 9.02, "r²SCAN-D4": 8.86, "B2GP-PLYP-D3(BJ)": 9.22, "CCSD(T)": 9.24}, "Hartree–Fock_orbitals_[binding_eV,kinetic_eV,electrons]": [[9.3, 27.4, 4, "moved to the ionisation energy"], [10.6, 16.7, 4], [11.7, 16.8, 2], [14.8, 36.8, 4], [15.4, 22.4, 2], [15.5, 34.5, 4], [19.7, 26.0, 2], [20.6, 35.7, 4], [26.6, 13.0, 2], [26.6, 41.1, 4], [32.5, 37.5, 2], [306.0, 435.9, 10]], "BEB_cross_section_Å²": {"10 eV": 0.277, "12 eV": 1.49, "15 eV": 3.74, "20 eV": 7.54, "30 eV": 12.6, "50 eV": 16.4, "70 eV": 16.9, "100 eV": 16.1, "200 eV": 12.4, "500 eV": 7.08, "1000 eV": 4.25}, "its_peak": {"eV": 66, "Å²": 17.0}, "BEB_rate_coefficient_for_Maxwellian_electrons_m³_per_s": {"kT = 2 eV": {"value": 7.1e-16, "with_the_methods'_highest_and_lowest_ionisation_energies": [7e-16, 8.2e-16]}, "kT = 3 eV": {"value": 5e-15, "with_the_methods'_highest_and_lowest_ionisation_energies": [5e-15, 5.5e-15]}, "kT = 5 eV": {"value": 2.9e-14, "with_the_methods'_highest_and_lowest_ionisation_energies": [2.9e-14, 3e-14]}, "kT = 10 eV": {"value": 1.3e-13, "with_the_methods'_highest_and_lowest_ionisation_energies": [1.3e-13, 1.4e-13]}}, "on_G₀W₀'s_levels": {"G₀W₀_levels_[binding_eV,kinetic_eV,electrons,make-up]": [[9.3, 28.9, 4, "91% C 2p"], [10.3, 17.3, 4, "92% Br 4p"], [11.3, 16.9, 2, "89% Br 4p"], [13.6, 37.3, 4, "79% C 2p"], [14.1, 23.2, 2, "90% C 2p"], [14.2, 35.4, 4, "71% C 2p, 26% H 1s"], [18.0, 26.4, 2, "57% C 2p, 30% H 1s"], [18.5, 36.5, 4, "48% C 2p, 25% C 2s"], [22.8, 13.3, 2, "95% Br 4s"], [23.0, 41.8, 4, "56% C 2s, 30% C 2p"], [27.5, 38.0, 2, "64% C 2s, 25% C 2p"], [280.0, 435.4, 10, "99% C 1s", "DFT's"]], "BEB_cross_section_Å²": {"10 eV": 0.217, "12 eV": 1.58, "15 eV": 4.14, "20 eV": 8.39, "30 eV": 14.1, "50 eV": 18.1, "70 eV": 18.5, "100 eV": 17.5, "200 eV": 13.4, "500 eV": 7.64, "1000 eV": 4.58}, "its_peak": {"eV": 65, "Å²": 18.6}, "BEB_rate_coefficient_for_Maxwellian_electrons_m³_per_s": {"kT = 2 eV": 7.5e-16, "kT = 3 eV": 5.4e-15, "kT = 5 eV": 3.2e-14, "kT = 10 eV": 1.5e-13}, "agreement": "Its first level, at 9.34 eV, is 1% above ωB97M-V's vertical ionisation energy without its spin–orbit shift. Its peak is 9% above that on Hartree–Fock's levels, and its rate at kT = 3 eV is 8% above theirs."}, "in_ωB97M-V": {"dipole_moment_D": 3.02, "mean_polarisability_Å³": 14.0}, "atoms_in_ωB97X-D3(BJ)_Å": "Mg 0.000 0.000 0.000; C -0.249 -0.733 -2.155; C -0.986 0.471 -2.013; C -2.014 0.246 -1.062; C -1.913 -1.098 -0.616; C -0.822 -1.703 -1.292; H 0.590 -0.890 -2.819; H -0.807 1.392 -2.549; H -2.757 0.965 -0.746; H -2.566 -1.581 0.097; H -0.497 -2.728 -1.183; Br 1.439 0.676 1.707", "run_times": ["ωB97X-D3(BJ) relaxations of a neutral species, with its vibrations, and its single points in four functionals and with spin–orbit coupling, and its ions at that structure, its Hartree–Fock orbitals and its dipole in small fields, in PySCF (12 atoms): 917 s on 8 vCPUs (AMD EPYC).", "ωB97X-D3(BJ) single points of a neutral and its cation, with the neutral's Hartree–Fock orbitals and G0W0 levels, in PySCF (12 atoms): 119 s on 4 vCPUs (AMD EPYC)."]}